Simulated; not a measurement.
{"formula": "Cu2HgSiTeS3", "space_group": "Cm", "property": "infrared spectrum", "method": {"name": "r²SCAN, from the harmonic vibrations at Γ and the Born charges", "program": "dft", "known_error": "In our tests of r²SCAN on 200 measured infrared and Raman lines of 41 crystals, half of the frequencies were within 1.6% and nine in ten within 7%, soft ones worst, but no intensity was compared with a measurement."}, "notes": ["By symmetry, the optical modes are 12A′ + 9A″, seen in both Raman and infrared spectra.", "Only a few kinds of bond are examined in naming a mode's motion, so it may also stretch others.", "The lines are at their harmonic, transverse frequencies. Stability away from Γ wasn't calculated. Intensities are areas, averaged over directions and for a mole of the formula as it's written. A relative one has the largest as 100. Brackets give the direction of the field that is absorbed. Only the main shares of the kinetic energy are given.", "The values leave out spin–orbit coupling.", "The remaining notes are on the crystal's structure and ground state.", "r²SCAN puts Cu's and Ag's filled d levels too high, so such a compound's gap is typically 0.6 to 1.1 eV too narrow, and can close."], "structure": {"cell": {"a": 8.026, "b": 7.975, "c": 6.559, "beta": 125.86}, "sites": [["Cu", "4b", 0, 0.2242, 0], ["Hg", "2a", 0.4974, 0, 0.4831], ["Si", "2a", 0.9566, 0, 0.454], ["Te", "2a", 0.341, 0, 0.7563], ["S", "2a", 0.8876, 0, 0.7272], ["S", "4b", 0.348, 0.2834, 0.2122]], "relaxed_in": "r²SCAN", "starting_structure": "a calculated one from the Open Quantum Materials Database"}, "values": {"infrared_active_lines": 21, "strongest_line_cm-1": 463, "its_intensity_km_per_mol": 793, "total_intensity_km_per_mol": 2480, "highest_polar_longitudinal_frequency_cm-1": 497, "lines": [{"frequency_cm-1": 30, "symmetry": "A″ (∥ b)", "relative_intensity": 3, "raman_active": true, "kinetic_energy": "Hg 58%, Cu 20%, Te 16%"}, {"frequency_cm-1": 46, "symmetry": "A′ (⊥ b)", "relative_intensity": 0, "raman_active": true, "kinetic_energy": "Hg 46%, Cu 29%"}, {"frequency_cm-1": 54, "symmetry": "A′ (⊥ b)", "relative_intensity": 0, "raman_active": true, "kinetic_energy": "Hg 48%, Cu 25%"}, {"frequency_cm-1": 75, "symmetry": "A″ (∥ b)", "relative_intensity": 0, "raman_active": true, "kinetic_energy": "Cu 87%"}, {"frequency_cm-1": 102, "symmetry": "A′ (⊥ b)", "relative_intensity": 0, "raman_active": true, "kinetic_energy": "Cu 70%, Te 20%"}, {"frequency_cm-1": 107, "symmetry": "A″ (∥ b)", "relative_intensity": 0, "raman_active": true, "kinetic_energy": "Cu 86%"}, {"frequency_cm-1": 135, "symmetry": "A′ (⊥ b)", "relative_intensity": 5, "raman_active": true, "kinetic_energy": "Cu 74%, Te 18%"}, {"frequency_cm-1": 140, "symmetry": "A″ (∥ b)", "relative_intensity": 21, "raman_active": true, "kinetic_energy": "Cu 42%, S 37%"}, {"frequency_cm-1": 145, "symmetry": "A′ (⊥ b)", "relative_intensity": 12, "raman_active": true, "kinetic_energy": "Te 47%, Hg 25%, Cu 18%"}, {"frequency_cm-1": 169, "symmetry": "A″ (∥ b)", "relative_intensity": 3, "raman_active": true, "kinetic_energy": "Te 50%, Cu 24%, S 19%"}, {"frequency_cm-1": 185, "symmetry": "A′ (⊥ b)", "relative_intensity": 2, "raman_active": true, "kinetic_energy": "S 34%, Te 26%, Cu 24%"}, {"frequency_cm-1": 234, "symmetry": "A″ (∥ b)", "relative_intensity": 7, "raman_active": true, "kinetic_energy": "S 84%"}, {"frequency_cm-1": 239, "symmetry": "A′ (⊥ b)", "relative_intensity": 16, "raman_active": true, "kinetic_energy": "S 73%"}, {"frequency_cm-1": 255, "symmetry": "A″ (∥ b)", "relative_intensity": 2, "raman_active": true, "kinetic_energy": "S 93%"}, {"frequency_cm-1": 262, "symmetry": "A′ (⊥ b)", "relative_intensity": 6, "raman_active": true, "kinetic_energy": "S 94%"}, {"frequency_cm-1": 265, "symmetry": "A′ (⊥ b)", "relative_intensity": 7, "raman_active": true, "kinetic_energy": "S 83%"}, {"frequency_cm-1": 277, "symmetry": "A″ (∥ b)", "relative_intensity": 2, "raman_active": true, "kinetic_energy": "S 91%"}, {"frequency_cm-1": 316, "symmetry": "A′ (⊥ b)", "relative_intensity": 9, "raman_active": true, "kinetic_energy": "S 65%, Si 28%"}, {"frequency_cm-1": 406, "symmetry": "A′ (⊥ b)", "relative_intensity": 59, "raman_active": true, "kinetic_energy": "Si 56%, S 42%", "motion": "stretches Si–S"}, {"frequency_cm-1": 463, "symmetry": "A″ (∥ b)", "relative_intensity": 100, "raman_active": true, "kinetic_energy": "Si 61%, S 39%", "motion": "stretches Si–S"}, {"frequency_cm-1": 481, "symmetry": "A′ (⊥ b)", "relative_intensity": 58, "raman_active": true, "kinetic_energy": "Si 63%, S 37%", "motion": "stretches Si–S"}]}, "ground_state": {"method": "r²SCAN", "program": "dft", "energy_above_hull_meV_per_atom": 91, "magnetic_order": "none"}, "notes_on_the_results": {"notes": ["The Born charges, as means over directions and each element's atoms, are 0.86 for Cu, 2.69 for Hg, 2.88 for Si, −1.09 for Te and −2.06 for S. A line's dipole needn't follow from the mean Born charges, since their principal values run from 1.99 to 3.08 for Hg, from −1.91 to −0.40 for Te and from −3.38 to −1.03 for S."]}, "run_times": {"this_property": ["r²SCAN DFPT Γ-point phonons, permittivity and Born charges with their ground state (8 atoms, 245 k-points, further k-points of its own for the field's response): 90 s on 16 vCPUs (AMD EPYC)."]}}